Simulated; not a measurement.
{"formula": "HfPd9Sn2", "space_group": "P4/mmm", "property": "Mössbauer parameters", "of": {"nucleus": "119Sn"}, "method": {"name": "r²SCAN", "program": "dft", "known_error": "In our tests its isomer shifts missed 27 measured ones by 0.12 mm/s on average, and its splittings were typically a quarter off, and too large for tin(II)."}, "notes": ["The parameters are for atoms at rest. Velocities are for the γ ray of 23.87 keV. The splitting has the sign of eQVzz, for the excited level's tabulated quadrupole moment Q of −132 mb (Stone, IAEA, INDC(NDS)-0833, 2021).", "The isomer shift is against CaSnO₃ or SnO₂, from the density at the nucleus by a straight line that is fitted to the measured shifts of 27 sites. How well it ranks similar crystals hasn't been tested.", "Spin–orbit coupling is left out, which can move the gradients at and beside Hf and Sn. In our tests it moved some heavy elements' by next to nothing, and Bi's in Bi₂Se₃ by over half."], "structure": {"cell": {"a": 3.996, "c": 11.982}, "sites": [["Hf", "1a", 0, 0, 0], ["Pd", "1c", 0.5, 0.5, 0], ["Pd", "2e", 0, 0.5, 0.5], ["Pd", "2h", 0.5, 0.5, 0.3327], ["Pd", "4i", 0, 0.5, 0.1633], ["Sn", "2g", 0, 0, 0.3333]], "relaxed_in": "r²SCAN", "starting_structure": "a calculated one from the Alexandria database"}, "values": {"sites": {"Sn": {"isomer_shift_mm_per_s": 1.72, "quadrupole_splitting_mm_per_s": -0.04, "Vzz_1e21_V_per_m2": 0.51, "asymmetry": 0, "Vzz_axis": "along c"}}}, "ground_state": {"method": "r²SCAN", "program": "dft", "energy_above_hull_meV_per_atom": 0, "magnetic_order": "none"}, "notes_on_the_results": {"notes": ["By Löwdin's projections, Sn's valence shell holds 1.43 s and 2.50 p electrons, of which the p orbital along the axis of Vzz holds 0.84 electrons, and the two across it 0.83 each on average. These counts move charge from anions to cations, so they compare only between sites with like neighbours, and to about 0.03 electron. In our tests an imbalance of under 0.2 electron followed the gradient poorly. In a few test crystals an s electron was worth about +3.6 mm/s of shift, and a p electron −0.4."]}, "run_times": {"this_property": ["r²SCAN single point with electric field gradients (12 atoms, 968 k-points): 14 s on 16 vCPUs (AMD EPYC).", "r²SCAN single point with electric field gradients (12 atoms, 486 k-points): 25 s on 4 vCPUs (AMD EPYC).", "r²SCAN single point (12 atoms, 486 k-points): 38 s on 4 vCPUs (AMD EPYC).", "Together these used 7.9 vCPU-minutes."]}}